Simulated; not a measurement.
{"material": "amorphous Al₅₀Si₅₀ oxide", "family": "silicate glasses and oxynitrides", "design": {"base": "Al", "second": "Si", "second_percent": 50, "third": null, "third_percent": 0, "fourth": null, "fourth_percent": 0, "nitrogen": 0}, "nominal_atomic_percent": {"Al": 18.18, "O": 63.64, "Si": 18.18}, "method": "One cell of this glass, which learned potentials quenched from the melt and DFT then relaxed. One cell's values scatter about the glass's. Springs kept the hot anions from pairing. So fast a quench leaves more disorder than a real glass has, and the composition may really crystallise or unmix. VASP then calculated the cells in r²SCAN+rVV10 at one k-point, without spin. A cell counts as relaxed if no force is over 0.15 eV/Å. A learned potential proposes how the ions follow a strain or a field, and directions in which it slides are pinned. That can leave one cell's modulus a fifth too high. The moduli are Voigt's averages, an upper bound. Neighbours are counted within 1.32 times the cation's usual distance to its three nearest anions, and their means are over the cations. The mean bond length averages each kind of bond's median. The formation energy is from the elements' crystals and molecules, whose runs had their own cutoff and k-meshes, with no correction. The electrons' responses are plain r²SCAN's. The spectrum is of independent electrons on a finer mesh, with the empty bands raised by HSE06's shift. Tauc's line is fitted where α is 30,000 to 200,000 per cm, and no gap is given where it ends well below the cells' lowest transitions. The index is at 633 nm, from ε∞ in a finite field, with that spectrum's dispersion.", "check_against_measurements": {"summary": "Against measurements on dense films and bulk glasses of oxides and oxynitrides, this method's mean error, and its root-mean-square error in a change, were: density 1% low and 5% (45 cases); Young's modulus 18% low and 21% (29 cases); index 1% high and 3% (34 cases); dielectric constant κ 3% low and 37% (76 cases); Tauc gap 13% low and 23% (31 cases, and 1 with no value). Over amorphous materials of all sorts, they were 1% high and 2% for 50 bond lengths, and 1% high and 13% for 53 coordination numbers. No formation energy or thermal conductivity was compared.", "properties": {"density": {"bar": "met", "least_change_taken_as_resolved": "12%"}, "Young's modulus": {"bar": "missed, with an error in a change of 21% (23% among films), against a bar of 11% and 64% for predicting no change", "least_change_taken_as_resolved": "26%"}, "refractive index": {"bar": "missed, with an error in a change of 4.1% among films, against a bar of 3.5% and 19% for predicting no change", "least_change_taken_as_resolved": "7%"}, "dielectric constant κ": {"bar": "missed, with an error in a change of 37% (45% among films), against a bar of 15% and 90% for predicting no change", "least_change_taken_as_resolved": "57%"}, "Tauc gap": {"bar": "missed, with an error in a change of 23%, against a bar of 9% and 39% for predicting no change", "least_change_taken_as_resolved": "26%"}, "mean bond length": {"bar": "missed, with an error in a change of 2.7% among films, against a bar of 2% and 22% for predicting no change", "least_change_taken_as_resolved": "4%"}, "mean coordination number": {"bar": "missed, with an error in a change of 13% (15% among films), against a bar of 10% and 69% for predicting no change", "least_change_taken_as_resolved": "17%"}}}, "atoms_in_the_cell": {"Al": 18, "O": 63, "Si": 18}, "density_g_per_cm3": 2.578, "youngs_modulus_gpa": 83.946, "mean_coordination": 4.194, "mean_bond_length_angstrom": 1.718, "formation_energy_ev_per_atom": -3.027, "static_dielectric_constant": 5.747, "refractive_index": 1.55, "tauc_gap_ev": 6.367, "bulk_modulus_gpa": 50.844, "shear_modulus_gpa": 34.268, "electronic_dielectric_constant": 2.374, "hse06_gap_between_levels_at_gamma_ev": 5.617, "failures": [], "structure_from_the_learned_potential": {"cubic_cell_side_angstrom": 10.915, "positions_angstrom": {"Al": [[6.503, 1.967, 5.963], [6.598, 2.864, 1.719], [9.154, 0.993, 0.302], [7.599, 7.179, 7.784], [5.61, 4.778, 8.861], [4.195, 1.188, 0.295], [3.485, 9.339, 9.419], [4.061, 3.084, 6.858], [7.905, 10.095, 8.579], [7.926, 8.506, 3.087], [10.773, 9.711, 2.068], [7.119, 1.986, 9.903], [4.337, 1.569, 3.597], [3.913, 4.066, 1.48], [7.212, 7.23, 10.323], [3.16, 9.996, 1.717], [10.163, 6.042, 6.367], [2.254, 1.12, 8.56]], "O": [[0.217, 7.35, 0.226], [5.747, 7.672, 0.272], [7.342, 0.751, 5.027], [3.669, 3.803, 8.596], [1.607, 4.964, 3.388], [3.534, 3.295, 3.086], [1.495, 9.294, 1.293], [3.605, 10.873, 8.393], [8.531, 6.71, 0.392], [2.907, 0.295, 4.545], [1.832, 8.84, 9.589], [6.572, 3.434, 9.276], [4.654, 5.533, 10.163], [4.383, 8.285, 8.409], [3.247, 4.428, 5.526], [10.66, 9.021, 5.528], [9.059, 7.422, 6.781], [3.816, 10.203, 0.055], [9.41, 2.79, 8.768], [7.848, 2.853, 6.596], [2.891, 1.875, 10.086], [5.285, 1.784, 7.419], [3.912, 6.84, 6.234], [7.748, 2.101, 0.666], [3.035, 7.373, 0.432], [2.093, 9.142, 5.277], [4.54, 9.297, 5.883], [5.516, 1.023, 9.941], [9.719, 10.567, 1.101], [4.895, 2.414, 5.183], [7.299, 10.094, 2.668], [10.378, 5.773, 2.128], [7.831, 8.412, 9.135], [0.869, 7.341, 3.826], [1.525, 2.694, 4.696], [0.837, 6.818, 6.445], [1.067, 3.56, 9.276], [0.564, 1.072, 8.732], [6.908, 7.102, 2.842], [8.842, 10.026, 7.136], [4.663, 5.746, 1.822], [6.264, 10.367, 8.001], [9.598, 8.259, 2.254], [8.212, 0.536, 9.688], [3.633, 0.806, 1.994], [2.411, 2.137, 7.049], [5.361, 5.562, 4.358], [10.619, 2.93, 6.532], [0.68, 0.556, 5.922], [6.167, 1.657, 2.904], [6.773, 4.42, 2.429], [4.999, 2.817, 0.883], [10.18, 5.441, 4.73], [9.278, 4.974, 7.36], [10.473, 2.091, 0.066], [3.626, 9.047, 3.109], [5.27, 4.61, 6.943], [6.33, 7.556, 6.7], [5.138, 10.824, 4.044], [8.212, 8.792, 4.747], [2.648, 4.221, 0.341], [0.572, 10.509, 3.417], [6.896, 6.089, 8.961]], "Si": [[2.453, 3.881, 4.176], [6.699, 0.26, 3.656], [9.117, 8.935, 6.028], [10.832, 2.385, 9.469], [5.191, 0.513, 8.409], [1.359, 10.584, 4.776], [4.567, 5.473, 5.743], [1.607, 8.141, 0.088], [0.236, 5.849, 3.539], [3.902, 9.813, 4.504], [9.193, 3.376, 7.262], [4.512, 6.661, 0.344], [9.859, 6.98, 1.19], [1.002, 2.12, 6.123], [6.061, 5.77, 2.902], [2.603, 3.538, 9.813], [0.954, 7.948, 5.334], [4.826, 8.056, 6.884]]}}, "structure_relaxed_by_dft": {"cubic_cell_side_angstrom": 10.88, "positions_angstrom": {"Al": [[6.472, 1.958, 5.945], [6.577, 2.855, 1.717], [9.127, 0.987, 0.309], [7.604, 7.119, 7.738], [5.578, 4.747, 8.832], [4.184, 1.175, 0.304], [3.48, 9.294, 9.396], [4.048, 3.068, 6.834], [7.9, 10.057, 8.554], [7.905, 8.501, 3.053], [10.743, 9.667, 2.059], [7.096, 1.977, 9.88], [4.299, 1.552, 3.592], [3.905, 4.057, 1.478], [7.18, 7.203, 10.272], [3.15, 9.948, 1.715], [10.136, 6.028, 6.349], [2.241, 1.099, 8.537]], "O": [[0.205, 7.31, 0.21], [5.726, 7.666, 0.262], [7.312, 0.745, 5.01], [3.675, 3.796, 8.571], [1.618, 4.958, 3.364], [3.528, 3.275, 3.076], [1.487, 9.258, 1.286], [3.594, 10.823, 8.367], [8.484, 6.666, 0.384], [2.886, 0.31, 4.534], [1.82, 8.812, 9.543], [6.565, 3.419, 9.237], [4.652, 5.496, 10.154], [4.389, 8.24, 8.401], [3.229, 4.417, 5.513], [10.663, 9.018, 5.509], [9.046, 7.418, 6.724], [3.811, 10.155, 0.058], [9.373, 2.803, 8.76], [7.814, 2.853, 6.569], [2.887, 1.863, 10.05], [5.271, 1.767, 7.397], [3.891, 6.831, 6.213], [7.729, 2.088, 0.674], [3.02, 7.342, 0.422], [2.11, 9.123, 5.254], [4.528, 9.287, 5.891], [5.503, 1.009, 9.919], [9.69, 10.508, 1.079], [4.86, 2.4, 5.175], [7.255, 10.074, 2.618], [10.336, 5.727, 2.112], [7.833, 8.366, 9.085], [0.864, 7.321, 3.8], [1.503, 2.694, 4.684], [0.855, 6.789, 6.424], [1.067, 3.553, 9.233], [0.549, 1.063, 8.709], [6.887, 7.097, 2.841], [8.837, 10.022, 7.114], [4.642, 5.74, 1.83], [6.257, 10.318, 7.983], [9.57, 8.218, 2.243], [8.193, 0.537, 9.656], [3.611, 0.794, 1.989], [2.399, 2.132, 7.039], [5.341, 5.545, 4.347], [10.582, 2.967, 6.531], [0.658, 0.568, 5.919], [6.126, 1.661, 2.901], [6.756, 4.416, 2.412], [4.983, 2.806, 0.874], [10.156, 5.411, 4.72], [9.205, 4.998, 7.352], [10.45, 2.087, 0.086], [3.609, 8.995, 3.106], [5.259, 4.594, 6.922], [6.325, 7.519, 6.663], [5.109, 10.776, 4.03], [8.216, 8.818, 4.704], [2.628, 4.209, 0.353], [0.557, 10.488, 3.4], [6.857, 6.065, 8.918]], "Si": [[2.446, 3.866, 4.158], [6.663, 0.259, 3.638], [9.108, 8.939, 5.997], [10.795, 2.384, 9.45], [5.179, 0.498, 8.385], [1.332, 10.56, 4.768], [4.55, 5.459, 5.731], [1.591, 8.107, 0.077], [0.237, 5.822, 3.518], [3.867, 9.77, 4.507], [9.141, 3.391, 7.259], [4.5, 6.644, 0.348], [9.816, 6.936, 1.177], [0.986, 2.132, 6.118], [6.043, 5.763, 2.898], [2.601, 3.531, 9.785], [0.973, 7.921, 5.311], [4.825, 8.031, 6.869]]}}, "run_times": ["melt and quench on the learned potential PET-MAD-S 1.6, 6 runs (99 atoms): 3,460 to 7,322 s each on 4 vCPUs (AMD EPYC, Intel Xeon).", "r²SCAN+rVV10 relaxation in VASP, 6 runs (99 atoms): 212 to 810 s each on 16 vCPUs (AMD EPYC, Intel Xeon).", "r²SCAN response to a field in VASP, 4 runs (99 atoms): 563 to 975 s each on 16 vCPUs (AMD EPYC, Intel Xeon).", "r²SCAN+rVV10 force constants in VASP, 4 runs (99 atoms): 363 to 552 s each on 16 vCPUs (AMD EPYC, Intel Xeon).", "r²SCAN+rVV10 elastic constants in VASP, 6 runs (99 atoms): 612 to 950 s each on 16 vCPUs (AMD EPYC, Intel Xeon).", "HSE06 levels in VASP, 4 runs (99 atoms): 80 to 132 s each on 16 vCPUs (AMD EPYC, Intel Xeon).", "r²SCAN optical spectrum in VASP, 4 runs (99 atoms): 340 to 632 s each on 16 vCPUs (AMD EPYC, Intel Xeon)."]}